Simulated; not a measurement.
{"material": "amorphous SiO₂/largely crystalline HfO₂ with an oxide layer of 75% Ti and 25% Hg", "family": "dipole layers between amorphous silica and largely crystalline hafnia", "design": {"dopant": "Ti", "codopant": "Hg", "share": 25}, "added_cations_1e14_per_cm2": {"Hg": 1.81, "Ti": 5.44}, "method": "Learned potentials made this structure. NEP89 quenched the two films, and PET-MAD relaxed them, and then, with every mass set to 25 u, melted the middle of the stack at 5000 K, held it at 3200 K for 4.5 ps, cooled it to 1400 K in 9 ps and then to 100 K, and relaxed it. r²SCAN at 500 eV (PAW, Γ point, dipole correction) then relaxed it for up to 12 steps, towards 0.12 eV/Å. Atoms tagged 0 stayed where the potentials put them, and those tagged 2 moved as one body. The undoped stacks' and crystalline oxides' values were calculated beforehand in the DFT code, with the same PAW files. A threshold shift is the vacuum step of a blank, which is the same stack with a layer of HfO₂, less this stack's.", "check_against_measurements": "This method missed its check: for six elements, differences between mean shifts were 0.32 V off, where 0.25 was allowed and predicting no change gives 0.44. That supports a large change's direction, and not its size. The other quantities are unchecked. No measured shift was compared for Hg. Measured with Ti alone, in other stacks: about +0.25 V for 1 nm of its oxide (Maeng et al., Applied Physics Letters 96, 082905, 2010).", "limits": "There is no silicon channel, gate metal or fixed charge, and the layer was put at the interface by hand. The potentials have no explicit long-range electrostatics. PET-MAD's energies favour large dipoles more than r²SCAN's do, so it probably exaggerates differences between layers. The slab's free faces can set its gap. The melt's height is fixed by an assumed volume for each oxide, which the added thickness mostly repeats.", "note": "This is one small glass. Its step scatters from glass to glass by 0.6 to 1.2 V, depending on the layer, so only the mean of many is a prediction. A state's shares are as the DFT code divides it among the atoms, and another division would give other shares.", "zero_of_the_shifts": "The blank only adds HfO₂ to HfO₂, which should shift nothing, yet its vacuum step lies 0.26 ± 0.05 V from that of the stack with no layer, for an unknown cause. So the zero of these shifts is unsure by about that much, and those from the blank were mostly more negative than the measured ones.", "threshold_shift_of_all_cells_V": {"mean": -0.39, "standard_error": 0.068, "cells": 112, "mean_from_the_stack_with_no_layer": -0.12}, "r2SCAN": {"vacuum_step_hafnia_less_silica_eV": -1.795, "slab_gap_eV": 0.758, "highest_filled_state_shares": {"Si": 0.04, "O": 0.8, "Hf": 0.0, "Hg": 0.16, "Ti": 0.0}, "lowest_empty_state_shares": {"Si": 0.0, "O": 0.24, "Hf": 0.02, "Hg": 0.0, "Ti": 0.74}, "threshold_shift_V": 0.834, "largest_force_left_eV_per_angstrom": 0.631, "dopants": {"Hg": {"effective_coordination_number": 2.49, "oxygen_bond_angstrom": 2.034, "share_of_its_oxygens_on_Si": 0.8, "share_of_its_oxygens_on_Hf": 0.2}, "Ti": {"effective_coordination_number": 4.32, "oxygen_bond_angstrom": 1.867, "share_of_its_oxygens_on_Si": 0.28, "share_of_its_oxygens_on_Hf": 0.44}}, "Si_O_Si_bridges": 44, "oxygens_on_one_Si": 8, "O_O_bonds": 0}, "structure_from_the_learned_potentials": {"cell_angstrom": [10.5, 10.5, 29.0], "elements": "Si O Si O O Si Si O Si O O O O Si O Si O O O O Si O Si O O Si Si Si O O O O Si O O Si O O O Si O O O Si O Si O O O O O O O Si Si O O O O O O O Si Si Si O Si O O Si O O Hf Hf Hf Hf Hf O O O Hf Hf O Hf Hf O O O O O O Hf O O O O O O Hf Hf O Hf O O O O O O Hf O O O Hf O Hf O Hf Hf O O O O O Hf O Hf O O O O O Hf Hf O Hf Hf O O O O O O O O Hg Hg O O O Ti O O Ti Ti Ti Ti O Ti O O O O O O O O", "tags": "1111001010010000000001011110000101010010101000101011001100011111111100112221222221112211211212121111121211121212221211212212121212211221211121221111111111111111111111", "positions_angstrom": [[7.043, 4.759, 9.057], [3.054, 0.491, 11.651], [1.382, 9.494, 14.451], [0.06, 8.521, 14.827], [0.617, 8.298, 5.746], [5.634, 7.336, 8.426], [5.493, 4.879, 11.479], [6.863, 6.361, 8.876], [9.408, 8.238, 13.707], [8.092, 10.269, 7.822], [0.619, 5.64, 5.881], [6.779, 4.259, 12.345], [3.835, 1.949, 5.255], [0.667, 4.243, 6.711], [4.625, 6.351, 7.6], [8.202, 0.136, 6.227], [4.425, 3.103, 7.497], [7.179, 9.641, 5.416], [0.771, 4.534, 8.31], [8.822, 2.155, 8.456], [4.677, 1.736, 8.335], [5.707, 4.365, 9.944], [8.435, 2.931, 7.089], [5.048, 8.078, 9.745], [6.765, 7.972, 16.509], [2.491, 4.579, 11.365], [2.548, 9.438, 11.646], [1.352, 7.004, 6.342], [7.817, 1.752, 6.104], [5.42, 7.312, 5.254], [9.778, 3.491, 6.389], [10.093, 9.857, 10.319], [3.579, 0.453, 5.898], [5.712, 9.962, 14.95], [2.006, 3.444, 6.279], [5.128, 7.96, 11.352], [9.753, 10.49, 5.747], [1.272, 7.04, 7.975], [5.666, 6.466, 11.643], [5.799, 8.831, 5.82], [3.659, 8.286, 12.0], [2.869, 7.014, 5.793], [2.034, 9.094, 10.144], [7.788, 0.97, 8.87], [6.238, 1.427, 8.659], [0.658, 9.84, 6.243], [8.236, 4.308, 10.09], [2.009, 0.063, 5.689], [0.016, 6.245, 10.197], [0.725, 9.852, 7.852], [7.673, 0.663, 10.415], [3.994, 4.564, 11.999], [3.978, 0.544, 7.476], [3.627, 3.347, 6.101], [10.464, 6.085, 11.8], [1.472, 1.104, 9.61], [5.976, 8.555, 7.413], [4.214, 4.76, 5.502], [7.401, 4.099, 7.612], [1.324, 5.314, 12.256], [10.148, 7.501, 12.473], [3.972, 1.976, 9.757], [8.268, 3.924, 11.656], [1.172, 5.878, 9.106], [2.645, 1.648, 10.575], [2.082, 3.021, 11.241], [0.897, 10.072, 9.435], [9.138, 5.205, 12.329], [4.566, 9.791, 5.337], [4.319, 6.324, 5.997], [8.955, 2.684, 12.351], [2.498, 5.454, 9.977], [6.836, 4.459, 22.214], [9.424, 2.706, 23.313], [4.173, 9.708, 23.306], [2.588, 4.173, 18.344], [9.426, 9.706, 23.31], [8.277, 0.959, 23.738], [5.427, 6.207, 21.73], [2.706, 6.208, 21.925], [1.59, 4.459, 22.217], [4.941, 6.131, 19.661], [4.046, 4.319, 19.903], [10.37, 2.763, 19.612], [9.423, 6.205, 23.312], [5.468, 4.462, 23.689], [9.308, 7.977, 19.89], [4.049, 8.063, 19.741], [0.217, 7.961, 23.679], [3.896, 9.889, 17.86], [6.132, 8.937, 12.166], [1.59, 7.959, 22.209], [1.341, 9.763, 18.13], [8.276, 4.459, 23.741], [1.94, 6.457, 14.72], [0.216, 4.454, 23.687], [7.063, 4.998, 15.503], [3.79, 2.56, 18.04], [2.589, 8.052, 18.311], [2.539, 0.94, 18.511], [8.168, 7.198, 14.144], [6.839, 7.954, 22.211], [9.769, 5.239, 15.152], [2.703, 2.711, 21.929], [6.561, 0.944, 20.06], [3.984, 0.92, 19.957], [9.026, 2.897, 18.055], [0.178, 2.701, 21.731], [5.191, 2.647, 19.623], [7.958, 6.205, 21.919], [6.56, 7.964, 19.942], [5.424, 2.717, 21.729], [6.84, 0.959, 22.211], [2.703, 9.71, 21.917], [10.401, 9.742, 19.594], [5.466, 0.96, 23.678], [7.865, 1.127, 18.191], [5.18, 9.797, 19.68], [8.277, 7.952, 23.738], [1.286, 4.53, 19.901], [7.952, 2.71, 21.924], [3.026, 7.962, 23.736], [8.964, 9.681, 18.074], [4.174, 2.71, 23.315], [1.363, 7.906, 20.02], [1.587, 0.958, 22.211], [6.404, 9.911, 18.028], [3.026, 0.957, 23.736], [0.863, 6.889, 17.663], [0.175, 9.71, 21.725], [5.467, 7.959, 23.682], [7.835, 8.072, 18.361], [7.776, 4.457, 18.488], [3.026, 4.462, 23.746], [4.175, 6.209, 23.315], [10.382, 6.309, 19.546], [5.426, 9.704, 21.722], [7.922, 1.083, 16.235], [1.099, 0.49, 14.964], [6.563, 4.492, 20.107], [0.182, 6.204, 21.732], [1.316, 0.9, 20.134], [0.217, 0.954, 23.685], [7.949, 9.706, 21.929], [9.73, 0.859, 15.546], [9.539, 0.921, 11.49], [6.534, 2.764, 18.152], [4.258, 5.532, 15.622], [6.072, 5.827, 17.976], [0.812, 5.921, 16.018], [1.632, 4.534, 16.598], [1.444, 9.397, 12.823], [8.293, 5.36, 14.269], [5.35, 9.288, 16.582], [5.789, 6.209, 16.139], [6.636, 8.789, 13.884], [2.766, 8.922, 15.034], [3.587, 7.206, 14.905], [8.752, 6.259, 18.062], [5.419, 7.344, 14.322], [9.318, 1.008, 19.728], [8.425, 9.503, 13.544], [4.222, 7.745, 16.664], [3.268, 6.107, 18.412], [9.277, 4.563, 19.89], [1.26, 2.501, 18.187]]}, "structure_after_r2SCAN": {"cell_angstrom": [10.5, 10.5, 29.0], "elements": "Si O Si O O Si Si O Si O O O O Si O Si O O O O Si O Si O O Si Si Si O O O O Si O O Si O O O Si O O O Si O Si O O O O O O O Si Si O O O O O O O Si Si Si O Si O O Si O O Hf Hf Hf Hf Hf O O O Hf Hf O Hf Hf O O O O O O Hf O O O O O O Hf Hf O Hf O O O O O O Hf O O O Hf O Hf O Hf Hf O O O O O Hf O Hf O O O O O Hf Hf O Hf Hf O O O O O O O O Hg Hg O O O Ti O O Ti Ti Ti Ti O Ti O O O O O O O O", "tags": "1111001010010000000001011110000101010010101000101011001100011111111100112221222221112211211212121111121211121212221211212212121212211221211121221111111111111111111111", "positions_angstrom": [[7.036, 4.76, 9.056], [3.063, 0.562, 11.655], [1.442, 9.676, 14.504], [0.146, 8.625, 14.818], [0.617, 8.298, 5.746], [5.634, 7.336, 8.426], [5.475, 4.891, 11.459], [6.863, 6.361, 8.876], [9.57, 8.393, 13.592], [8.092, 10.269, 7.822], [0.619, 5.64, 5.881], [6.738, 4.266, 12.333], [3.835, 1.949, 5.255], [0.667, 4.243, 6.711], [4.625, 6.351, 7.6], [8.202, 0.136, 6.227], [4.425, 3.103, 7.497], [7.179, 9.641, 5.416], [0.771, 4.534, 8.31], [8.822, 2.155, 8.456], [4.677, 1.736, 8.335], [5.68, 4.388, 9.92], [8.435, 2.931, 7.089], [5.037, 8.07, 9.736], [7.146, 8.73, 16.078], [2.478, 4.584, 11.352], [2.657, 9.493, 11.655], [1.352, 7.004, 6.342], [7.817, 1.752, 6.104], [5.42, 7.312, 5.254], [9.778, 3.491, 6.389], [10.22, 9.872, 10.403], [3.579, 0.453, 5.898], [5.866, 10.442, 14.504], [2.006, 3.444, 6.279], [5.257, 8.0, 11.328], [9.753, 10.49, 5.747], [1.272, 7.04, 7.975], [5.663, 6.48, 11.664], [5.799, 8.831, 5.82], [3.853, 8.444, 12.056], [2.869, 7.014, 5.793], [2.118, 9.11, 10.174], [7.788, 0.97, 8.87], [6.238, 1.427, 8.659], [0.658, 9.84, 6.243], [8.222, 4.341, 10.111], [2.009, 0.063, 5.689], [0.006, 6.258, 10.17], [0.725, 9.852, 7.852], [7.748, 0.654, 10.403], [3.975, 4.577, 11.985], [3.978, 0.544, 7.476], [3.627, 3.347, 6.101], [10.487, 6.124, 11.768], [1.534, 1.102, 9.548], [5.976, 8.555, 7.413], [4.214, 4.76, 5.502], [7.401, 4.099, 7.612], [1.292, 5.289, 12.244], [10.331, 7.58, 12.427], [3.999, 2.006, 9.763], [8.245, 3.999, 11.69], [1.172, 5.878, 9.096], [2.656, 1.679, 10.545], [2.056, 3.036, 11.201], [0.956, 10.068, 9.438], [9.106, 5.338, 12.327], [4.566, 9.791, 5.337], [4.319, 6.324, 5.997], [9.006, 2.788, 12.373], [2.492, 5.478, 9.978], [7.15, 5.247, 21.913], [9.738, 3.494, 23.012], [4.487, 10.496, 23.004], [2.919, 4.974, 18.08], [9.74, 10.493, 23.009], [8.591, 1.747, 23.437], [5.741, 6.994, 21.428], [3.02, 6.996, 21.624], [1.904, 5.247, 21.916], [5.211, 6.984, 19.403], [4.372, 5.127, 19.614], [10.683, 3.53, 19.309], [9.737, 6.992, 23.011], [5.782, 5.249, 23.388], [9.588, 8.738, 19.59], [4.319, 8.906, 19.378], [0.531, 8.749, 23.378], [4.251, 10.734, 17.464], [6.389, 8.967, 11.97], [1.904, 8.747, 21.908], [1.666, 10.571, 17.834], [8.59, 5.247, 23.44], [2.29, 6.87, 14.343], [0.53, 5.242, 23.385], [7.388, 5.513, 15.705], [4.114, 3.365, 17.76], [2.88, 8.851, 17.86], [2.876, 1.734, 18.224], [8.293, 7.415, 13.995], [7.153, 8.742, 21.909], [10.058, 5.717, 15.011], [3.017, 3.499, 21.628], [6.892, 1.722, 19.735], [4.311, 1.699, 19.66], [9.332, 3.63, 17.742], [0.492, 3.489, 21.43], [5.511, 3.451, 19.325], [8.272, 6.992, 21.618], [6.862, 8.762, 19.702], [5.738, 3.505, 21.428], [7.154, 1.746, 21.91], [3.017, 10.497, 21.616], [10.734, 10.497, 19.292], [5.78, 1.748, 23.376], [8.164, 1.887, 17.942], [5.488, 10.562, 19.379], [8.591, 8.739, 23.437], [1.605, 5.308, 19.629], [8.266, 3.498, 21.623], [3.34, 8.75, 23.435], [9.292, 10.435, 17.774], [4.488, 3.498, 23.014], [1.647, 8.705, 19.68], [1.901, 1.746, 21.91], [6.757, 10.564, 17.765], [3.34, 1.745, 23.435], [1.16, 7.604, 17.372], [0.489, 10.498, 21.424], [5.781, 8.747, 23.381], [8.144, 8.814, 18.089], [8.094, 5.227, 18.151], [3.34, 5.25, 23.445], [4.489, 6.997, 23.014], [10.701, 7.084, 19.242], [5.74, 10.492, 21.421], [8.01, 1.774, 15.966], [1.09, 0.708, 14.71], [6.889, 5.261, 19.793], [0.496, 6.992, 21.431], [1.639, 1.678, 19.836], [0.531, 1.742, 23.384], [8.263, 10.494, 21.627], [9.752, 1.252, 15.243], [9.593, 1.013, 11.472], [6.843, 3.538, 17.859], [4.498, 6.19, 15.693], [6.46, 6.81, 17.812], [1.082, 6.64, 15.738], [1.902, 5.281, 16.351], [1.694, 9.379, 12.945], [8.514, 5.619, 14.314], [5.7, 10.047, 16.272], [6.126, 6.939, 15.965], [6.871, 9.154, 13.686], [2.686, 9.172, 15.402], [3.838, 7.659, 14.776], [9.106, 7.025, 17.74], [5.674, 7.708, 14.173], [9.64, 1.769, 19.441], [8.696, 9.724, 13.394], [4.695, 8.483, 16.455], [3.548, 6.916, 18.159], [9.594, 5.323, 19.556], [1.594, 3.289, 17.911]]}, "run_times": ["melt and quench of 2 cells with the learned potential PET-MAD, 64 runs (166 atoms): 3,304 to 5,383 s each on 4 vCPUs (AMD EPYC, Intel Xeon).", "r²SCAN relaxation, 123 runs (166 atoms): 114 to 1,283 s each on 16 vCPUs (AMD EPYC, Intel Xeon).", "HSE06 single point, 4 runs (166 atoms): 434 to 530 s each on 16 vCPUs (AMD EPYC)."]}